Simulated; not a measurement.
{"formula": "SrEuAmNbO6", "space_group": "P-1", "property": "magnetic ground state among collinear orders", "method": {"name": "r²SCAN", "program": "dft", "known_error": "On compounds of Ce, Yb and the actinides in our tests, it told rightly whether a magnet has a net moment or is an antiferromagnet in 29 of 41, and gave moments to 30 of 43 that have no magnetic order."}, "notes": ["The moments are spins alone, and a site's is that within a sphere whose radius is about 0.4 of its atom's shortest bond.", "A label such as Am1 counts that element's sites, in the structure's order.", "The values with spin–orbit coupling rest on a further run, with no atom moved and the spins started along c. All the others leave it out.", "Nearly all the compounds of Am from which the hull is built are copies of like elements' compounds, so a missing competing phase is likelier than usual.", "r²SCAN can make the volume of a compound of divalent Eu 5% too small.", "A partly filled 5f shell has several states in r²SCAN, and a calculation can end in one that is up to 0.1 eV per atom above the lowest, with another gap and another ranking of the magnetic orders. In our tests against measurement, r²SCAN bound trivalent americium too weakly, by about 0.8 eV for each Am atom, and tetravalent by 0.4. So it can make americium divalent where it really isn't.", "The moments on americium are the spins alone, without the orbital moment. In trivalent americium, the usual kind, the orbital moment cancels the spin, so americium may really have no moment."], "caution": "Some of these results are doubtful; see the notes after them.", "structure": {"cell": {"a": 5.821, "b": 5.998, "c": 8.314, "alpha": 90.29, "beta": 90.13, "gamma": 90.36}, "sites": [["Sr", "2i", 0.0115, 0.5475, 0.7538], ["Eu", "2i", 0.4829, 0.049, 0.7493], ["Am", "1a", 0, 0, 0], ["Am", "1h", 0.5, 0.5, 0.5], ["Nb", "1b", 0, 0, 0.5], ["Nb", "1e", 0.5, 0.5, 0], ["O", "2i", 0.1135, 0.0388, 0.273], ["O", "2i", 0.1847, 0.2697, 0.5651], ["O", "2i", 0.2196, 0.3152, 0.9557], ["O", "2i", 0.273, 0.8112, 0.5536], ["O", "2i", 0.3252, 0.7774, 0.9389], ["O", "2i", 0.403, 0.5492, 0.2284]], "relaxed_in": "r²SCAN", "starting_structure": "a guess, made by putting other elements into another crystal's structure, with its cell estimated from like compounds, by learned potentials and a fit to DFT's volumes"}, "values": {"magnetic_order": "ferromagnetic", "kind_of_order_is_decided_in_this_method": false, "net_moment_μB_per_formula_unit": 13.0, "magnetisation_T": 1.04, "site_moments_μB": {"Eu": 6.55, "Am1": 5.47, "Am2": 5.48, "Nb1": 0.06, "Nb2": 0.07, "O4": -0.03}, "with_spin_orbit": {"sizes_of_spin_moments_μB": {"Eu": 6.52, "Am": 5.27}, "net_spin_moment_μB_per_formula_unit": 12.8}, "without_it_on_the_same_k_points": {"sizes_of_spin_moments_μB": {"Eu": 6.55, "Am": 5.48}, "net_spin_moment_μB_per_formula_unit": 13.0}}, "ground_state": {"method": "r²SCAN", "program": "dft", "energy_above_hull_meV_per_atom": 11}, "notes_on_the_results": {"notes": ["By their coarse meshes of k-points, the list's energies can be several meV off.", "The magnetic order is undecided, since the lowest states are too close to rank with confidence. The values are for one of them.", "This is the lowest state found from 19 collinear starts. The list's distances and energies, per Eu or Am atom, are from rougher runs with fewer k-points, on the structure relaxed from parallel spins. The list leaves out further states, from +6.9 up.", "r²SCAN puts europium's filled 4f states too high, so the real gap may be much wider than r²SCAN's. r²SCAN puts the filled 5f levels of americium too high and the empty ones too low, so the real gap may be much wider than r²SCAN's, as it was by 1.5 to 2 eV in our tests of three dioxides."]}}